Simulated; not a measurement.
{"formula": "Ca2PuTe3", "space_group": "Immm", "property": "Bader charges", "method": {"name": "r²SCAN+rVV10, with Bader's analysis of the density", "program": "our DFT code", "known_error": "In our tests on over 100 crystals, our DFT code's and VASP's mean charges of an element differed by 0.01 e in the median, and by about 0.3 e at most, in perchlorates, where our DFT code's match a calculation with all the electrons."}, "notes": ["A Bader charge is not an oxidation state: in a salt it's usually smaller, and in an alloy it also counts how the atoms share the space.", "Our own script averages the atoms' charges, and gives any maximum of the density on a bond between two like atoms of a non-metal or metalloid to those atoms.", "Electrons between the atoms, as in an electride, count as an atom's unless the density has a maximum there.", "The values leave out spin–orbit coupling.", "The remaining notes are on the crystal's structure and ground state.", "A partly filled 5f shell has several states in r²SCAN, and a calculation can end in one that is up to 0.1 eV per atom above the lowest, with another gap and another ranking of the magnetic orders. In our tests, r²SCAN's volumes for metals with moments on plutonium ran from 6% too small to 10% too large.", "The ground state's moments on plutonium are the spins alone, without the orbital moments that spin–orbit coupling brings. The real moments on plutonium, and their order, may be quite different, and in many such metals they vanish.", "DFT can miss strong correlation in the 5f bands of plutonium, so the real states at the Fermi level may be quite different.", "r²SCAN+rVV10 can give a metal moments that are too large, or that the real one lacks, and can choose the wrong order."], "caution": "The crystal's structure or ground state is in some doubt; see the notes after the results.", "values": {"mean_charges_e": {"Ca": 1.45, "Pu": 1.39, "Te": -1.43}, "mean_basin_volumes_Å3": {"Ca": 14.8, "Pu": 24.5, "Te": 46.1}}, "structure": {"cell": {"a": 4.477, "b": 6.365, "c": 13.507}, "sites": [["Ca", "4i", 0, 0, 0.3337], ["Pu", "2a", 0, 0, 0], ["Te", "2d", 0.5, 0, 0.5], ["Te", "4j", 0.5, 0, 0.1686]], "relaxed_in": "r²SCAN+rVV10", "starting_structure": "a calculated one from the Alexandria database"}, "ground_state": {"method": "r²SCAN+rVV10", "program": "our DFT code", "energy_above_hull_meV_per_atom": 32, "magnetic_order": "antiferromagnetic", "kind_of_order_is_decided_in_this_method": false}, "notes_on_the_results": {"notes": ["The remaining notes are on the crystal's structure and ground state.", "The magnetic order is undecided, since the lowest states are too close to rank with confidence.", "Spin–orbit coupling takes the ground state's density of states at the Fermi level from 0.30 to 0.54 per eV per atom. So large a change may come from a sharp peak, and is then unreliable."]}, "run_times": {"this_property": ["Our DFT code, r²SCAN+rVV10 single point with Bader charges (24 atoms, 120 k-points, spin-polarised): 6.0 min on 16 vCPUs (Intel Xeon)."]}}